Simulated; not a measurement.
{"formula": "Ca3CoIn3Sn2", "space_group": "P-62m", "property": "Mössbauer parameters", "of": {"nucleus": "119Sn"}, "method": {"name": "r²SCAN", "program": "dft", "known_error": "In our tests its isomer shifts missed 27 measured ones by 0.12 mm/s on average, and its splittings were typically a quarter off, and too large for tin(II)."}, "notes": ["The parameters are for atoms at rest. Velocities are for the γ ray of 23.87 keV. The splitting has the sign of eQVzz, for the excited level's tabulated quadrupole moment Q of −132 mb (Stone, IAEA, INDC(NDS)-0833, 2021).", "The hyperfine field rests on the calculated magnetic order, leaves out its orbital and dipolar parts, and isn't given as a value. At Sb in Pd₂MnSb it was 15% too large (Phys. Rev. C 13, OSTI 7362589).", "The isomer shift is against CaSnO₃ or SnO₂, from the density at the nucleus by a straight line that is fitted to the measured shifts of 27 sites. How well it ranks similar crystals hasn't been tested.", "Spin–orbit coupling is left out, which can move the gradients at and beside In and Sn. In our tests it moved some heavy elements' by next to nothing, and Bi's in Bi₂Se₃ by over half.", "The gradients are those of the magnetic state, whose order, uneven filling of the orbitals or slight distortion can give a site a gradient or an asymmetry that the structure's symmetry forbids.", "The remaining notes are on the crystal's structure and ground state.", "r²SCAN puts the magnetic metals Cr, Fe and Co too low in energy beside many of their compounds, so one that has been made can seem unstable, most of all where that element is among its competing phases."], "caution": "The crystal's structure or ground state is in some doubt; see the notes after the results.", "values": {"sites": {"Sn": {"isomer_shift_mm_per_s": 2.07, "quadrupole_splitting_mm_per_s": -0.31, "Vzz_1e21_V_per_m2": 3.76, "asymmetry": 0.02, "Vzz_axis": "along c", "contact_hyperfine_field_T": null}}}, "structure": {"cell": {"a": 8.078, "c": 3.939}, "sites": [["Ca", "3f", 0.3857, 0, 0], ["Co", "1a", 0, 0, 0], ["In", "3g", 0.7661, 0, 0.5], ["Sn", "2d", "1/3", "2/3", 0.5]], "relaxed_in": "r²SCAN", "starting_structure": "a calculated one from the Alexandria database"}, "ground_state": {"method": "r²SCAN", "program": "dft", "energy_above_hull_meV_per_atom": 121, "magnetic_order": "antiferromagnetic"}, "notes_on_the_results": {"notes": ["At Sn the calculation gives a contact hyperfine field of zero.", "By Löwdin's projections, Sn's valence shell holds 1.39 s and 3.06 p electrons, of which the p orbital along the axis of Vzz holds 1.03 electrons, and the two across it 1.02 each on average. These counts move charge from anions to cations, so they compare only between sites with like neighbours, and to about 0.03 electron. In our tests an imbalance of under 0.2 electron followed the gradient poorly. In a few test crystals an s electron was worth about +3.6 mm/s of shift, and a p electron −0.4.", "The remaining notes are on the crystal's structure and ground state.", "Only some starts reach its moments, and DFT often gives such a metal moments that the real one lacks, so this one's may not be real."]}, "run_times": {"this_property": ["r²SCAN single point with electric field gradients, 2 runs (18 atoms, spin-polarised): 32 s (200 k-points) and 3.2 min (432 k-points) on 16 vCPUs.", "r²SCAN single point (18 atoms, 200 k-points, spin-polarised): 40 s on 16 vCPUs (AMD EPYC).", "Together these used 71 vCPU-minutes."]}}